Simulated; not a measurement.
{"material": "amorphous Zr₆₂Ni₂₁Cu₁₇", "nominal_atomic_percent": {"Cu": 17.0, "Ni": 21.0, "Zr": 62.0}, "how_its_cells_were_made": "The learned potential PET-MAD-S 1.6 cooled 6 melts of about 100 atoms (starting temperature 1800 to 2100 K) at 14 to 17 K/ps, with its pressure corrected to DFT's, to 45% of their starting temperature, and then to 300 K in a few ps. VASP, in r²SCAN at one k-point, without spin, then relaxed each glass's atoms and volume at 0 K. So fast a quench leaves more disorder than a real glass has, and the composition may really crystallise or unmix.", "cell": "Number 4 of 6. One cell's values scatter about the glass's.", "atoms_in_the_cell": {"Cu": 16, "Ni": 21, "Zr": 61}, "structure": {"method": "A learned potential's quench, relaxed in r²SCAN by VASP.", "cubic_cell_side_angstrom": 12.178, "positions_angstrom": {"Cu": [[4.97, 5.42, 9.58], [6.32, 10.39, 3.99], [9.35, 11.8, 11.54], [11.46, 7.23, 0.85], [0.13, 1.52, 9.1], [7.57, 3.38, 11.08], [5.24, 7.77, 9.97], [8.72, 1.74, 0.58], [10.88, 2.88, 1.05], [2.25, 2.58, 8.92], [11.8, 2.84, 3.6], [1.09, 11.3, 9.92], [7.73, 0.29, 6.42], [3.97, 2.42, 3.41], [7.34, 0.98, 10.86], [2.37, 11.45, 12.04]], "Ni": [[8.99, 9.95, 1.29], [6.02, 0.55, 8.43], [8.31, 8.86, 3.48], [0.26, 3.23, 11.1], [5.29, 9.46, 11.68], [4.12, 7.1, 2.71], [1.14, 9.03, 0.18], [9.61, 9.37, 9.11], [7.87, 2.11, 8.61], [7.81, 6.02, 6.53], [3.42, 9.37, 1.19], [6.43, 3.4, 3.21], [0.17, 6.73, 4.13], [6.16, 5.9, 1.98], [5.25, 4.32, 11.79], [5.61, 4.3, 7.4], [9.85, 7.5, 10.73], [10.91, 11.58, 9.32], [7.65, 7.57, 9.02], [5.23, 9.14, 6.07], [9.74, 3.77, 8.18]], "Zr": [[0.73, 11.82, 7.27], [7.35, 11.69, 1.36], [5.11, 11.65, 6.26], [12.13, 4.45, 8.9], [2.62, 6.95, 8.84], [0.66, 6.8, 10.95], [10.18, 1.3, 7.03], [7.81, 9.25, 11.13], [3.75, 7.02, 12.14], [8.87, 7.32, 1.45], [1.6, 7.59, 2.28], [2.9, 9.45, 10.46], [5.77, 2.15, 0.87], [0.16, 8.95, 8.82], [6.87, 6.33, 11.58], [3.34, 0.13, 8.76], [1.25, 10.92, 2.17], [8.12, 4.19, 1.31], [0.78, 9.37, 4.95], [0.89, 4.57, 1.07], [10.47, 4.42, 5.81], [6.29, 7.61, 4.4], [4.23, 11.82, 1.95], [7.69, 4.86, 8.94], [9.97, 7.53, 5.0], [5.07, 4.81, 4.78], [9.86, 2.1, 10.21], [11.0, 9.73, 11.66], [0.79, 2.54, 6.42], [0.49, 6.54, 6.55], [8.87, 11.25, 4.34], [4.03, 2.28, 6.28], [2.9, 4.66, 7.27], [7.77, 9.2, 6.74], [11.74, 0.27, 4.51], [5.52, 6.96, 7.41], [1.58, 1.8, 2.17], [2.93, 1.79, 11.64], [6.06, 8.68, 1.68], [5.21, 2.65, 9.61], [10.55, 0.18, 1.88], [8.11, 5.28, 4.05], [7.44, 3.02, 6.26], [5.11, 11.89, 11.21], [6.19, 1.04, 3.96], [11.0, 9.33, 2.74], [3.67, 9.62, 3.92], [12.14, 0.68, 11.69], [5.59, 10.09, 8.81], [3.1, 7.09, 5.2], [2.93, 9.49, 7.19], [2.73, 4.51, 10.76], [10.15, 5.09, 11.42], [1.76, 4.47, 4.21], [9.17, 2.24, 3.71], [9.94, 6.87, 8.1], [10.56, 10.15, 6.69], [2.58, 0.2, 4.7], [10.8, 5.24, 2.77], [3.88, 4.55, 1.82], [8.4, 11.59, 8.9]]}}, "density": {"method": "The volume that VASP's r²SCAN gave after the learned potential's quench.", "known_error": "Against 31 measured amorphous metals it was 3% high on average, and its root-mean-square error in a change was 9%.", "g_per_cm3": 7.18}, "resistivity": {"method": "Calculated by the Kubo–Greenwood formula, in r²SCAN without spin, by our plane-wave PAW DFT code, at 500 eV on a shifted 3×3×3 mesh. The formula's delta function is broadened to a half-width of 0.1 eV at 1/e of its height. The conductivity is averaged over the axes. The structure is VASP's relaxed one, with no thermal motion, so the temperature enters only by the Fermi function. Spin–orbit coupling, localisation beyond the cell, and a real sample's impurities, voids and surfaces are left out.", "known_error": "It narrowly missed our bar on 93 measured amorphous metals with under 40% of Mn, Fe and Co. It was about 10% low on average, and the root-mean-square error of the logarithm was 26% (32% among films), against 53% for one constant. By a split made afterwards, the 71 that are based on transition metals give 21% against 28%, with 83% of clearly different pairs in the right order, where our bar is 85%. All ten that measure over 300 µΩ cm came out at 0.4 to 0.7 of that. Only one of the 93 held nitrogen, and none was a boride or phosphide of an early transition metal.", "at_300_k_microohm_cm": 160.0, "at_other_broadenings_microohm_cm": {"0.05 eV": 170.0, "0.2 eV": 157.0, "0.4 eV": 155.0}, "notes_on_the_results": {"cautions": ["Among the checked alloys that were calculated at 100 to 200 µΩ cm, one constant did as well as this method (22%), so a small difference from another such alloy may not be real."]}}, "density_of_states": {"method": "Our sums over the same levels, in r²SCAN without spin, by our plane-wave PAW DFT code, each broadened by exp(−x²/s²) with s = 0.15 eV, and counting both spins.", "known_error": "It wasn't checked against measurements. A measured Sommerfeld coefficient is larger than the bare one, by the electrons' coupling to vibrations and spins.", "at_the_fermi_level_per_ev_and_atom": 0.93}, "run_times": ["r²SCAN ground state and Kubo–Greenwood sums in our DFT code (98 atoms): 554 s on 16 vCPUs (AMD EPYC)."]}